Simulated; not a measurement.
{"formula": "C20H13ClO3", "space_group": "P-1", "property": "relaxed structure and formation energy", "method": {"name": "r²SCAN+rVV10", "program": "dft", "known_error": "On molecular and organic crystals with hydrogen in our tests, none with a Hubbard U, it put 14 formation energies 0.1 eV per atom below their measured enthalpies, and made volumes 5% too small, on average. Its competing phases and elements may have used any of our builds. Put on one zero, their energies agreed within 0.13 meV per atom in nine of ten, but about one magnetic run in fifty ended in another state."}, "notes": ["The hull is built from a list of measured and predicted phases of these elements, in the same method. Most of those were relaxed by a learned potential and then loosely by DFT, which in a few left the potential's cell as it was.", "The formation energy leaves out zero-point energy, which matters with so much hydrogen.", "The cohesive energy is relative to free atoms, and not to free molecules.", "An organic compound can lie far above the hull and still keep, since its bonds change only over high barriers.", "The groups are judged by their atoms' distances, and leave out bonds to metals.", "A label such as C1 counts that element's sites, in the structure's order.", "The formation energy is relative to graphite, H₂ molecules, O₂ molecules and Cl₂ molecules.", "Our list of phases has no other structure of this formula, so none was compared.", "In a crystal of molecules, the gap in r²SCAN+rVV10 was typically 35 to 45% narrower than by G₀W₀ in our tests."], "values": {"formation_energy_eV_per_atom": -0.129, "energy_above_hull_meV_per_atom": 232, "cohesive_energy_eV_per_atom": 5.38, "band_gap_eV": 3.19, "gap_is_direct": false, "least_direct_gap_eV": 3.21, "density_g_per_cm3": 1.5, "volume_Å3_per_atom": 10.07, "magnetic_order": "none", "covalent_groups_of_non_metals_per_formula_unit": {"C20H13ClO3": 1}, "dimensions_of_bonding": 0, "is_polar": false, "nearest_neighbours_Å": {"C–H": 1.08, "C–O": 1.21, "C–C": 1.39, "C–Cl": 1.73}, "neighbours": {"C1, C2, C4, C5, C6, C10, C12, C13, C14, C15, C16, C17 and C19": "1 H at 1.08 Å and 2 C at 1.39 to 1.40 Å (C–C–C 119 to 120°)", "C3, C11 and C18": "3 C at 1.40 to 1.50 Å", "C7": "1 O at 1.38 Å and 2 C at 1.39 and 1.40 Å", "C8": "2 C at 1.39 Å (121° apart) and 1 Cl at 1.73 Å", "C9": "1 O at 1.22 Å and 2 C at 1.48 and 1.50 Å", "C20": "2 O at 1.21 and 1.37 Å and 1 C at 1.48 Å", "H1, H2, H3, H4, H5, H6, H7, H8, H9, H10, H11, H12 and H13": "1 C at 1.08 Å", "O1 and O3": "1 C at 1.21 to 1.22 Å", "O2": "2 C at 1.37 and 1.38 Å (121° apart)", "Cl": "1 C at 1.73 Å"}, "lowest_mixture_of_other_formulas": [{"formula": "C", "share_of_atoms": 0.5}, {"formula": "(H3O)Cl·2H2O", "space_group": "Cc", "share_of_atoms": 0.297, "formation_energy_eV_per_atom": -1.036, "structure_is_from": "the Materials Project"}, {"formula": "CH4", "space_group": "I-43m", "share_of_atoms": 0.203, "formation_energy_eV_per_atom": -0.258, "structure_is_from": "the Materials Project"}], "energy_above_that_mixture_meV_per_atom": 232}, "structure": {"cell": {"a": 9.039, "b": 9.703, "c": 9.666, "alpha": 96.21, "beta": 113.29, "gamma": 101.72}, "sites": [["C", "2i", 0.0398, 0.4524, 0.1627], ["C", "2i", 0.0584, 0.8377, 0.8362], ["C", "2i", 0.1031, 0.222, 0.1795], ["C", "2i", 0.122, 0.6087, 0.8579], ["C", "2i", 0.1073, 0.3629, 0.5827], ["C", "2i", 0.1246, 0.2817, 0.696], ["C", "2i", 0.1498, 0.368, 0.1775], ["C", "2i", 0.17, 0.7539, 0.8581], ["C", "2i", 0.213, 0.125, 0.182], ["C", "2i", 0.2158, 0.0574, 0.4262], ["C", "2i", 0.2397, 0.0286, 0.2927], ["C", "2i", 0.2473, 0.4567, 0.586], ["C", "2i", 0.256, 0.9718, 0.5343], ["C", "2i", 0.3029, 0.9126, 0.2682], ["C", "2i", 0.2819, 0.2933, 0.8118], ["C", "2i", 0.3186, 0.8565, 0.5092], ["C", "2i", 0.341, 0.8264, 0.3757], ["C", "2i", 0.4056, 0.4686, 0.7019], ["C", "2i", 0.4224, 0.3858, 0.8141], ["C", "2i", 0.4485, 0.4328, 0.301], ["H", "2i", -0.0154, 0.3528, 0.492], ["H", "2i", 0.015, 0.2095, 0.694], ["H", "2i", 0.0816, 0.566, 0.1658], ["H", "2i", 0.0984, 0.9511, 0.8375], ["H", "2i", 0.1716, 0.1495, 0.4476], ["H", "2i", 0.2092, 0.5438, 0.8729], ["H", "2i", 0.2364, 0.5205, 0.4988], ["H", "2i", 0.2418, 0.9965, 0.6398], ["H", "2i", 0.3251, 0.8944, 0.1663], ["H", "2i", 0.2949, 0.2316, 0.9009], ["H", "2i", 0.354, 0.7917, 0.595], ["H", "2i", 0.3934, 0.7383, 0.3594], ["H", "2i", 0.455, 0.606, 0.0968], ["O", "2i", 0.2743, 0.1246, 0.0896], ["O", "2i", 0.3028, 0.4384, 0.185], ["O", "2i", 0.4526, 0.3576, 0.3933], ["Cl", "2i", 0.3739, 0.8306, 0.8885]], "relaxed_in": "r²SCAN+rVV10", "before_relaxation": {"source": "a measured one from the Crystallography Open Database", "space_group": "P-1", "cell": {"a": 9.193, "b": 9.864, "c": 10.078, "alpha": 94.03, "beta": 114.21, "gamma": 102.51}, "sites": [["C", "2i", 0.0371, 0.4494, 0.1663], ["C", "2i", 0.0619, 0.8362, 0.8371], ["C", "2i", 0.0968, 0.2228, 0.1765], ["C", "2i", 0.121, 0.6105, 0.8502], ["C", "2i", 0.1225, 0.3597, 0.589], ["C", "2i", 0.1396, 0.2808, 0.6994], ["C", "2i", 0.1438, 0.3671, 0.1778], ["C", "2i", 0.1696, 0.7536, 0.8526], ["C", "2i", 0.2037, 0.1271, 0.1766], ["C", "2i", 0.2187, 0.057, 0.4154], ["C", "2i", 0.2348, 0.0306, 0.2859], ["C", "2i", 0.2599, 0.4536, 0.5922], ["C", "2i", 0.2599, 0.9708, 0.5198], ["C", "2i", 0.2918, 0.9157, 0.262], ["C", "2i", 0.2932, 0.2945, 0.8124], ["C", "2i", 0.3161, 0.8576, 0.4953], ["C", "2i", 0.331, 0.8297, 0.367], ["C", "2i", 0.4152, 0.4673, 0.7057], ["C", "2i", 0.4313, 0.3869, 0.8155], ["C", "2i", 0.4401, 0.4337, 0.2976], ["H", "2i", 0.0184, 0.3497, 0.5123], ["H", "2i", 0.0469, 0.2182, 0.6974], ["H", "2i", 0.0719, 0.5459, 0.1696], ["H", "2i", 0.0956, 0.9318, 0.8356], ["H", "2i", 0.18, 0.1331, 0.4321], ["H", "2i", 0.1937, 0.5553, 0.8595], ["H", "2i", 0.2482, 0.5075, 0.5183], ["H", "2i", 0.2495, 0.9895, 0.6068], ["H", "2i", 0.3034, 0.8968, 0.1757], ["H", "2i", 0.3042, 0.2414, 0.8869], ["H", "2i", 0.3441, 0.7999, 0.5659], ["H", "2i", 0.3678, 0.7524, 0.3504], ["H", "2i", 0.4646, 0.6049, 0.1085], ["O", "2i", 0.2579, 0.1273, 0.0852], ["O", "2i", 0.2958, 0.4374, 0.183], ["O", "2i", 0.4442, 0.3602, 0.3878], ["Cl", "2i", 0.3695, 0.8301, 0.8776]]}}, "measured": ["Measured at an unlisted temperature: a = 9.193 Å, b = 9.864 Å, c = 10.078 Å, α = 94.03°, β = 114.21° and γ = 102.51° (Acta Crystallographica E, 2013; COD 2237847). The relaxed volume is 6.9% smaller. In the measured cell, the relaxed fractional coordinates put every atom but H within 0.17 Å of its measured place, and every H within 0.38 Å. A measured place of H is often rough, above all where it was found with X-rays, which hardly see H and put it too near the atom that it is bonded to."], "notes_on_the_results": {"notes": ["DFT reaches this structure both by itself and after a learned potential has taken the relaxation's first steps. No distortion of lower symmetry was looked for, except any that an order of spins or orbitals brings, so the crystal may be unstable against one.", "Its volume ends 7% smaller than in the measured structure from which it began. The calculation leaves out thermal and zero-point expansion.", "The strongest bonds, judged by their lengths, form separate C₂₀H₁₃O₃Cl groups, and the shortest contact between those is H–O at 2.24 Å. Between atoms other than H it is O–O at 3.01 Å.", "No moments survive from a start with parallel spins.", "The band gap is indirect, from Γ to the zone-boundary point k = (0.5, −0.5, 0). The least direct gap lies at the zone-boundary point k = (0, 0, 0.5). Here k is in the reciprocal axes of the conventional cell."]}, "run_times": {"relaxation_and_ground_state": ["The learned potential PET-MAD, first guess at the structure, which DFT may not use (74 atoms): 72 s on 4 vCPUs (AMD EPYC).", "r²SCAN+rVV10 single point, 2 runs (74 atoms, 12 k-points, spin-polarised): 12 to 15 s each on 16 vCPUs (AMD EPYC).", "r²SCAN+rVV10 relaxation, 4 runs (74 atoms): from 27 s (12 k-points, 12 steps) to 2.2 min (12 k-points, 13 steps) on 16 vCPUs, summing to 4.3 min.", "r²SCAN+rVV10 single point with band energies, 2 runs (74 atoms, 12 k-points): 36 s (bands at 38 k-points) and 2.0 min (bands at 68 k-points) on 16 vCPUs (Intel Xeon).", "Together these used 2.0 vCPU-hours."]}}